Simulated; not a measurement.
{"reaction": "ZnCl(dmp) → ZnCl + dmp", "what": "Loss of dmp from chloro(3-dimethylaminopropyl)zinc as a radical, in the gas", "ligands": {"dmp": "3-dimethylaminopropyl"}, "about": "Each species is calculated as one uncharged molecule in vacuum, in its lowest form found, whatever its form in a real solid, liquid or vapour. Molecules are chosen to fill series, and some have never been made.", "series": ["Loss of X from ZnClX as a radical, in the gas", "Loss of dmp from Zn(dmp)Z as a radical, in the gas"], "method": {"program": "The DFT code, in Gaussian basis sets, with all electrons and scalar relativity (X2C).", "structures": "Shapes, conformers and spins were searched with the learned potential OrbMol-v2. The lowest few of each spin were then relaxed in PBE0-D3(BJ), which also gave the harmonic vibrations. That used x2c-TZVPPall on C and H, and the energies' basis on other atoms.", "energies": "Single points on those structures, each with a search for lower electronic states, in x2c-TZVPPall (quadruple zeta from K on) with added diffuse functions, and with no counterpoise correction. Open shells are unrestricted, and so is a singlet where that lowers it. Each species has the spin that is lowest in ωB97M-V, which is the main method. ωB97M(2) is a double hybrid.", "CCSD(T)": "On restricted Hartree–Fock orbitals, in x2c-TZVPPall, plus MP2's change on going to x2c-QZVPPall with added diffuse functions. Hf to Hg instead have cc-pwCVTZ-PP and cc-pwCVQZ-PP, with core potentials. The valence is correlated, with any shells just under it, and the rest is frozen. It isn't extrapolated to a complete basis.", "thermal_terms": "An ideal gas at 1 bar, of rigid rotors with PBE0-D3(BJ)'s unscaled harmonic vibrations. The entropy of modes under about 100 cm⁻¹ is damped by Grimme's formula. Only one conformer counts, so entropies and free energies of floppy molecules are rough. All the methods share these terms, and the spin–orbit shift.", "charges_and_bond_orders": "Intrinsic charges and spin populations come from the DFT code's own form of intrinsic atomic orbitals, and bond orders are Wiberg–Mayer indices in similar orbitals.", "spin_orbit_coupling": "Only degenerate radicals' first-order lowering is counted, from their PBE0 orbitals, or for a free atom from the DFT code's built-in PBE atom."}, "check_against_measurements": "This reaction counts as unchecked, as the check had too few cases like it. On 36 measured main-group bond enthalpies (nearly all to H, halogens or alkyls, and none of them to Ga or In), ωB97M-V is off by a mean of 10 kJ/mol (3.1%), and passes the marks that were set beforehand.", "check_of_the_search": "Of 139 random reactions that were searched again, with 2.5 times the effort and other random starts, 0 of 263 species and 2 of 32 saddles came out over 4 kJ/mol lower. The largest fall in a barrier was 41 kJ/mol (13%). The reaction enthalpies moved by a mean of 0.1 kJ/mol (0.04%). That leaves out 1 whose repeat hadn't ended.", "doubts": ["Some of these results are doubtful; see the notes after them."], "products_less_reactants": {"enthalpy_at_298_K_kJ_per_mol": {"ωB97M-V": 350.2, "PBE0-D3(BJ)": 334.1, "r²SCAN-D4": 328.9, "ωB97M(2)": 361.0, "CCSD(T)": 379.8}, "agreement": "The 5 values agree on its sign. They span 51 kJ/mol, or 15% of ωB97M-V's.", "its_parts_kJ_per_mol": {"ωB97M-V electronic energy": 362.3, "spin–orbit shift": 0.0, "PBE0-D3(BJ) zero-point energy": -15.5, "heating to 298 K": 3.4}, "PBE0-D3(BJ)_entropy_at_298_K_J_per_mol_K": 190, "ωB97M-V_Gibbs_energy_at_1_bar_kJ_per_mol": {"298 K": 294, "500 K": 254, "700 K": 215}, "D3(BJ)_dispersion's_part_of_PBE0's_value_kJ_per_mol": 16.3}, "the_broken_bond_in_PBE0-D3(BJ)": {"ligand": "dmp", "binds": "by 2 of its 2 possible donor atoms", "distances_Å": {"Zn–C": 1.952, "Zn–N": 2.231}, "sum_of_those_bonds'_orders": 0.69, "ligand's_intrinsic_charge_e": -0.52, "ligand's_Bader_charge_e": -0.3, "electronic_energy_to_part_the_unrelaxed_fragments_kJ_per_mol": 388, "their_relaxation_afterwards_kJ_per_mol": {"the rest": 0, "the ligand": -42}}, "ceilings_on_the_rate": {"method": "A rough ceiling, as no path was searched: the equilibrium constant, times the rate at which the two products would rejoin if every collision of hard spheres 5 Å across did so, and at most kT/h. A barrier to rejoining, a change of spin or the need to line up makes the real rate lower, perhaps by powers of ten. It's the forward rate alone, in the high-pressure limit, so a small molecule at a reactor's pressure can be far slower, and a surface far faster. The rates aren't checked against measurements, and an error of 10 kJ/mol changes one 8-fold at 300 °C. The methods share their entropies, whose error can be tenfold too, and isn't in the spread.", "200 °C": {"log10_of_the_rate_per_s": {"ωB97M-V": -18.9, "PBE0-D3(BJ)": -17.1, "r²SCAN-D4": -16.5, "ωB97M(2)": -20.1, "CCSD(T)": -22.2}, "spread_across_methods_in_powers_of_ten": 5.6, "in_ωB97M-V": {"set_by": "the products' parting", "ΔH_kJ_per_mol": 350, "log10_of_the_prefactor_of_exp(−ΔH/RT)_per_s": 19.7}}, "300 °C": {"log10_of_the_rate_per_s": {"ωB97M-V": -12.2, "PBE0-D3(BJ)": -10.7, "r²SCAN-D4": -10.2, "ωB97M(2)": -13.1, "CCSD(T)": -14.9}, "spread_across_methods_in_powers_of_ten": 4.6, "in_ωB97M-V": {"set_by": "the products' parting", "ΔH_kJ_per_mol": 350, "log10_of_the_prefactor_of_exp(−ΔH/RT)_per_s": 19.7}}, "400 °C": {"log10_of_the_rate_per_s": {"ωB97M-V": -7.4, "PBE0-D3(BJ)": -6.2, "r²SCAN-D4": -5.8, "ωB97M(2)": -8.3, "CCSD(T)": -9.7}, "spread_across_methods_in_powers_of_ten": 3.9, "in_ωB97M-V": {"set_by": "the products' parting", "ΔH_kJ_per_mol": 349, "log10_of_the_prefactor_of_exp(−ΔH/RT)_per_s": 19.6}}}, "species": [{"species": "ZnCl(dmp)", "name": "chloro(3-dimethylaminopropyl)zinc", "formula": "C5H12ClNZn", "spin": "singlet", "starts_relaxed": {"by the learned potential": 24, "by DFT, until clearly higher": 1}, "in_PBE0-D3(BJ)": {"bonds_to_the_centre": [{"ligand": "Cl", "count": 1, "distances_Å": {"Zn–Cl": 2.134}, "bond_order": 0.39, "relaxed_force_constant_N_per_m": 201, "ligand's_intrinsic_charge_e": -0.74}, {"ligand": "dmp", "count": 1, "binds": "by 2 of its 2 possible donor atoms", "distances_Å": {"Zn–C": 1.952, "Zn–N": 2.231}, "sum_of_those_bonds'_orders": 0.69, "ligand's_intrinsic_charge_e": -0.52}], "angles_degrees": {"C–Zn–Cl": [166], "C–Zn–N": [89], "Cl–Zn–N": [105]}, "centre's_charge_e": {"intrinsic": 1.26, "Bader": 0.96}, "dipole_moment_D": 4.72, "highest_filled_level_eV": -6.77, "orbital_gap_eV": 6.38, "zero_point_energy_kJ_per_mol": 444.4, "entropy_at_298_K_J_per_mol_K": 424, "strongest_harmonic_infrared_bands_[cm⁻¹,km/mol]": [[929, 28], [1505, 35], [3002, 157], [3034, 58], [3085, 34]], "atoms_Å": "Zn 0.000 0.000 0.000; Cl 0.444 1.749 1.138; C -0.452 -1.797 -0.615; C -0.004 -1.861 -2.074; C -0.298 -0.560 -2.813; N 0.286 0.599 -2.130; C 1.723 0.696 -2.348; C -0.362 1.847 -2.500; H 0.008 -2.585 -0.018; H -1.535 -1.939 -0.541; H -0.495 -2.671 -2.624; H 1.068 -2.076 -2.130; H -1.381 -0.406 -2.835; H 0.046 -0.602 -3.856; H 1.955 0.876 -3.407; H 2.124 1.515 -1.751; H 2.217 -0.226 -2.041; H 0.044 2.657 -1.894; H -1.433 1.778 -2.306; H -0.213 2.084 -3.562"}}, {"species": "ZnCl", "name": "zinc monochloride", "formula": "ClZn", "spin": "doublet", "⟨S²⟩_in_ωB97M-V": 0.753, "starts_relaxed": {"by the learned potential": 8, "by DFT, until clearly higher": 1}, "in_PBE0-D3(BJ)": {"bonds_to_the_centre": [{"ligand": "Cl", "count": 1, "distances_Å": {"Zn–Cl": 2.141}, "bond_order": 0.5, "relaxed_force_constant_N_per_m": 191, "ligand's_intrinsic_charge_e": -0.76}], "centre's_charge_e": {"intrinsic": 0.76, "Bader": 0.58}, "centre's_intrinsic_spin_population": 0.76, "dipole_moment_D": 2.68, "highest_filled_level_eV": -6.67, "orbital_gap_eV": 3.07, "zero_point_energy_kJ_per_mol": 2.2, "entropy_at_298_K_J_per_mol_K": 244, "strongest_harmonic_infrared_bands_[cm⁻¹,km/mol]": [[376, 42]], "atoms_Å": "Zn 0.000 0.000 0.000; Cl 0.016 0.738 2.009"}}, {"species": "dmp", "name": "3-dimethylaminopropyl radical", "formula": "C5H12N", "smiles": "[CH2]CCN(C)C", "spin": "doublet", "⟨S²⟩_in_ωB97M-V": 0.753}], "notes_on_the_results": {"doubts": ["ωB97M-V's reaction energy is 30 kJ/mol below CCSD(T)'s 392 (both electronic), so the main value is unsure."]}, "run_times": ["search over shapes, conformers and spins, with the learned potential OrbMol-v2, 3 runs (2 to 20 atoms): 15 to 116 s each on 4 vCPUs (AMD EPYC).", "PBE0-D3(BJ) relaxations and vibrations, in the DFT code, 2 runs (18 to 20 atoms): 72 to 197 s each on 8 vCPUs (AMD EPYC).", "single points in four functionals, with PBE0's charges and bond orders, in the DFT code, 2 runs (18 to 20 atoms): 45 to 139 s each on 8 vCPUs (AMD EPYC).", "PBE0-D3(BJ) relaxations and vibrations, in the DFT code (2 atoms): 14 s on 4 vCPUs (AMD EPYC).", "single points in four functionals, with PBE0's charges and bond orders, in the DFT code (2 atoms): 10 s on 4 vCPUs (AMD EPYC).", "CCSD(T) in a triple-zeta basis, and MP2 in a quadruple-zeta one, in the DFT code (20 atoms): 464 s on 32 vCPUs (AMD EPYC).", "CCSD(T) in a triple-zeta basis, and MP2 in a quadruple-zeta one, in the DFT code (2 atoms): 9 s on 4 vCPUs (AMD EPYC).", "CCSD(T) in a triple-zeta basis, and MP2 in a quadruple-zeta one, in the DFT code (18 atoms): 506 s on 16 vCPUs (AMD EPYC).", "PBE0-D3(BJ) single points of the two unrelaxed fragments, in the DFT code (2 atoms): 11 s on 4 vCPUs (AMD EPYC)."]}